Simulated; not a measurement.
{"formula": "HfNiCuSi2", "space_group": "I-4m2", "property": "relaxed structure and formation energy", "method": {"name": "r²SCAN", "program": "dft", "known_error": "On alloys and other crystals with few anions or none in our tests, it missed measured formation enthalpies by 0.05 eV per atom and volumes by 1.5% on average. Its competing phases and elements may have used one too. Put on one zero, their energies agreed within 0.13 meV per atom in nine of ten, but about one magnetic run in fifty ended in another state."}, "notes": ["A learned potential took the relaxation's first steps, and DFT finished it. No distortion of lower symmetry was looked for, except any that an order of spins or orbitals brings, so the crystal may be unstable against one.", "The values with spin–orbit coupling rest on a further run, with no atom moved. All the others leave it out.", "The hull is built from a list of measured and predicted phases of these elements, in the same method. Most of those were relaxed by a learned potential and then loosely by DFT, which in a few left the potential's cell as it was.", "In our tests the cohesive energies of 22 transition metals missed by 0.4 eV per atom on average, and a compound carries its elements' errors in proportion.", "The states at the Fermi level are averaged over about 0.1 eV.", "Our list of phases has no other structure of this formula, so none was compared."], "values": {"formation_energy_eV_per_atom": -0.614, "energy_above_hull_meV_per_atom": 0, "cohesive_energy_eV_per_atom": 5.46, "band_gap_eV": 0.0, "states_at_fermi_level_per_eV_per_atom": 0.24, "unenhanced_sommerfeld_coefficient_mJ_per_K2_per_mol_of_atoms": 0.57, "density_g_per_cm3": 8.69, "volume_Å3_per_atom": 13.64, "magnetic_order": "none", "formation_energy_with_spin_orbit_eV_per_atom": -0.61, "band_gap_with_spin_orbit_eV": 0.0, "states_at_fermi_level_with_spin_orbit_per_eV_per_atom": 0.24, "dimensions_of_bonding": 3, "is_polar": false, "nearest_neighbours_Å": {"Cu–Si": 2.29, "Ni–Si": 2.29, "Hf–Si": 2.86}, "neighbours": {"Hf": "8 Si at 2.86 Å, 4 Ni at 3.10 Å, 4 Cu at 3.10 Å and 4 Hf at 3.71 Å", "Ni": "4 Si at 2.29 Å, 4 Cu at 2.62 Å and 4 Hf at 3.10 Å [distorted cuboctahedron]", "Cu": "4 Si at 2.29 Å, 4 Ni at 2.62 Å and 4 Hf at 3.10 Å [distorted cuboctahedron]", "Si": "2 Ni at 2.29 Å, 2 Cu at 2.29 Å, 1 Si at 2.29 Å and 4 Hf at 2.86 Å"}, "shortest_distances_of_other_pairs_Å": {"Ni–Ni": 3.71, "Cu–Cu": 3.71}, "lowest_mixture_of_other_formulas": [{"formula": "Hf2Ni3Si4", "space_group": "Cmce", "share_of_atoms": 0.6, "formation_energy_eV_per_atom": -0.758, "structure_is_from": "the Materials Project"}, {"formula": "HfCu4Si2", "space_group": "P4_2/mnm", "share_of_atoms": 0.292, "formation_energy_eV_per_atom": -0.333, "structure_is_from": "Alexandria"}, {"formula": "Hf3Cu4Si6", "space_group": "I4/mmm", "share_of_atoms": 0.108, "formation_energy_eV_per_atom": -0.461, "structure_is_by_analogy": true}], "energy_above_that_mixture_meV_per_atom": -12}, "structure": {"cell": {"a": 3.706, "c": 9.927}, "sites": [["Hf", "2a", 0, 0, 0], ["Ni", "2c", 0, 0.5, 0.25], ["Cu", "2d", 0, 0.5, 0.75], ["Si", "4e", 0, 0, 0.3848]], "relaxed_in": "r²SCAN", "before_relaxation": {"source": "a guess, made by putting other elements into another crystal's structure, and relaxing or resizing it with learned potentials", "space_group": "I-4m2", "cell": {"a": 3.708, "c": 9.891}, "sites": [["Hf", "2a", 0, 0, 0], ["Ni", "2c", 0, 0.5, 0.25], ["Cu", "2d", 0, 0.5, 0.75], ["Si", "4e", 0, 0, 0.3847]]}}, "notes_on_the_results": {"notes": ["The formation energy is relative to hcp Hf, ferromagnetic fcc Ni, fcc Cu and diamond Si.", "The relaxed crystal is itself among the listed phases, one built by analogy with a form of ZrNiCuSi₂.", "No lower state came from starting with parallel spins."]}, "run_times": {"relaxation_and_ground_state": ["The learned potential PET-OMat, first guess at the structure, which DFT may not use (5 atoms): 15 s on 4 vCPUs (AMD EPYC).", "r²SCAN single point, 5 runs (5 atoms): from 10 s (512 k-points, light settings) to 17 s (1,600 k-points) on 4 vCPUs (AMD EPYC), summing to 65 s.", "r²SCAN relaxation (5 atoms, 576 k-points, 6 steps): 17 s on 4 vCPUs (AMD EPYC).", "r²SCAN single point with band energies (5 atoms, 800 k-points, bands at 284 k-points): 24 s on 4 vCPUs (AMD EPYC).", "r²SCAN single point with density of states (5 atoms, 256 k-points, 2,048-point k-mesh for the density of states): 16 s on 4 vCPUs (AMD EPYC).", "r²SCAN+SOC single point with density of states (5 atoms, 256 k-points, 2,048-point k-mesh for the density of states): 20 s on 16 vCPUs (AMD EPYC).", "Together these used 14 vCPU-minutes."]}}